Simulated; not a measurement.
{"formula": "KLiCdO2", "space_group": "C2/m", "property": "band gap", "method": {"name": "HSE06, without phonons or spin–orbit coupling, but for the values that name the coupling", "program": "dft", "known_error": "In our tests on 31 oxides and halides of Zn, Cd, Ga, In, Ge, Sn or Sb, HSE06's gap was nearly always narrower than the measured one, by 0.55 eV on average."}, "caution": "The crystal's structure or ground state is in some doubt; see the notes after the results.", "structure": {"cell": {"a": 11.584, "b": 3.469, "c": 8.605, "beta": 122.26}, "sites": [["K", "4i", 0.1502, 0, 0.1401], ["Li", "4i", 0.3391, 0, 0.5565], ["Cd", "4i", 0.0585, 0, 0.6978], ["O", "4i", 0.1711, 0, 0.5615], ["O", "4i", 0.4731, 0, 0.1788]], "relaxed_in": "r²SCAN", "starting_structure": "a calculated one, made by putting other elements into a structure from the Materials Project or the Crystallography Open Database and relaxing it with the learned potential PET-OMat"}, "values": {"band_gap_eV": 2.8, "gap_type": "direct", "valence_top_at": "Γ", "conduction_bottom_at": "Γ", "least_direct_gap_eV": 2.8, "band_gap_with_spin_orbit_eV": 2.8}, "ground_state": {"method": "r²SCAN", "program": "dft", "energy_above_hull_meV_per_atom": 7, "band_gap_eV": 1.87, "magnetic_order": "none"}, "notes_on_the_results": {"notes": ["Spin–orbit coupling doesn't change the gap in r²SCAN on this structure, and so is taken not to change HSE06's.", "The remaining notes are on the crystal's structure and ground state.", "The crystal lies 7 meV per atom above another structure of this formula, one from Alexandria in space group C2/m too but with its atoms arranged differently."]}, "run_times": {"this_property": ["HSE06 single point with band energies (10 atoms, 81 k-points, bands at 5 k-points): 12 s on 16 vCPUs (Intel Xeon 6975P-C).", "r²SCAN+SOC single point with band energies (10 atoms, 81 k-points, with a search for the band edges over many further k-points): 8 s on 16 vCPUs (Intel Xeon).", "Together these used 5.3 vCPU-minutes.", "Of these, the runs added for a study of the band edges with spin–orbit coupling (methods run: r²SCAN+SOC) used 2.1 vCPU-minutes.", "A calculation may also rest on runs that weren't added for it."]}}